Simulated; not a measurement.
{"formula": "Fe2VSn", "space_group": "Fm-3m", "property": "relaxed structure and ground state", "method": {"name": "PBE+D3", "program": "dft", "in_general": "The crystal is relaxed with density functional theory in a plane-wave PAW code, using PBE+D3, with spin. That is PBE, a GGA functional, with the D3(BJ) correction for dispersion forces. DFT starts from a learned potential's guess (PET-MAD or PET-OMat) where that lies near the starting structure, and from the starting structure too where the guess goes far. A few collinear magnetic orders are tried wherever a moment survives, and the relaxation keeps the starting symmetry unless such an order lowers it. All this is at 0 K, for perfectly ordered crystals, without zero-point energy, spin–orbit coupling or a Hubbard U."}, "structure": {"cell": {"a": 5.946}, "sites": [["Fe", "8c", 0.25, 0.25, 0.25], ["V", "4a", 0, 0, 0], ["Sn", "4b", 0.5, 0.5, 0.5]], "relaxed_in": "PBE+D3", "starting_structure": "a measured one from the Crystallography Open Database", "before_relaxation": {"space_group": "Fm-3m", "cell": {"a": 5.959}, "sites": [["Fe", "8c", 0.25, 0.25, 0.25], ["V", "4a", 0, 0, 0], ["Sn", "4b", 0.5, 0.5, 0.5]]}}, "values": {"volume_Å3_per_atom": 13.14, "density_g_per_cm3": 8.89, "formation_energy_eV_per_atom": -0.085, "band_gap_eV": 0.0, "magnetic_order": "antiferromagnetic", "net_spin_moment_μB_per_formula_unit": 0.0, "largest_atomic_spin_moment_μB": 1.32}, "measured": ["Measured at an unlisted temperature: a = 5.959 Å (Buschow et al., Journal of Magnetism and Magnetic Materials 38, 1, 1983; COD 1523356). The relaxed volume is 0.7% smaller."], "notes_on_the_results": {"notes": ["Relaxed Fe₂VSn: space group Fm-3m, 4 atoms in the primitive cell, 13.14 Å³ per atom, 8.89 g/cm³", "Neighbours: Fe has 4 V at 2.57 Å, 4 Sn at 2.57 Å and 6 Fe at 2.97 Å. V has 8 Fe at 2.57 Å and 6 Sn at 2.97 Å. Sn has 8 Fe at 2.57 Å and 6 V at 2.97 Å.", "Formation energy: −0.085 eV per atom, from ferromagnetic bcc Fe (space group Im-3m), bcc V (space group Im-3m) and white Sn (space group I4_1/amd; PBE+D3 puts this form 49 meV per atom lower than grey Sn).", "Magnetism: antiferromagnetic, with no net moment. Spins are opposed in 1/3 of the Fe–Fe pairs at 2.97 Å and in 2/3 at 4.20 Å. The spins form alternating (100) layers, 3.0 Å apart. The moments within atomic spheres, whose radii are about 0.4 of each atom's shortest bond and so grow with it, are Fe ±1.32 μB.", "This is the lowest state found from 14 collinear starts. On the structure relaxed from parallel spins, rougher runs with fewer k-points give the states these energies in meV per Fe, by the share of pairs that are opposed: this order (1/3 of Fe–Fe at 2.96 Å), −50; Fe opposed to V (all of Fe–V at 2.56 Å and none of Fe–Fe at 2.96 Å) (0.6 μB on Fe and 0.3 μB on V), 0; 2/3 of Fe–Fe at 2.96 Å (0.9 μB on Fe), +3.6. With each relaxed and with the full k-points, this state lies 65 meV per Fe below parallel spins. The list leaves out further states, from +12.3 up.", "This order strains the crystal by up to 2.7%, which is averaged out in the structure above.", "In the relaxed state with parallel spins, an ion's moment is under half of its size here, so that difference isn't a coupling of the spins, and isn't counted as one.", "Band gap (PBE+D3): none, so it is a metal. The density of states at the Fermi level, averaged over about 0.1 eV, is 0.51 per eV per atom."]}, "run_times": {"this_calculation": ["PBE+D3 single point, 17 runs: from 3 s (4 atoms, 8×8×8 k-mesh, spin-polarised, light settings) to 20 s (8 atoms, 768 k-points, spin-polarised) on 4 vCPUs, summing to 2.3 min.", "PBE+D3 relaxation, 8 runs (spin-polarised): from 5 s (4 atoms, 9×9×9 k-mesh, 4 steps) to 29 s (8 atoms, 392 k-points, 7 steps) on 4 vCPUs, summing to 2.1 min.", "PBE+D3 single point, 3 runs (4 atoms, spin-polarised, light settings): from 2 s (8×8×8 k-mesh) to 22 s (9×9×9 k-mesh) on 4 vCPUs, summing to 34 s.", "PBE+D3 single point with band energies (8 atoms, 768 k-points, bands at 207 k-points, spin-polarised): 11 s on 16 vCPUs (Intel Xeon).", "s-dftd3, D3 dispersion energies at several volumes (4 atoms): 1 s on 4 vCPUs (Intel Xeon).", "Together these used 23 vCPU-minutes."]}}